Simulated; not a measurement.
{"formula": "NaLiCO3", "space_group": "P1", "property": "refractive index and optical absorption", "method": {"name": "r²SCAN by independent particles, moved to HSE06's gap, without excitons, local fields, phonons or spin–orbit coupling", "program": "dft", "known_error": "In our tests on 54 crystals with direct gaps over 1.2 eV, it missed the refractive index measured below the gap by 3% on average, while Abbe numbers were about a quarter too high, and absorption near the edge was often only half the measured."}, "notes": ["Local fields, which are strong in a molecule or a molecular ion, would lower the index most along its bonds, and can halve the birefringence, though they hardly changed a carbonate's.", "The onsets share the error of HSE06's gap. In our tests on 19 crystals other than halides to which it gave over 6 eV, HSE06 missed the measured gap, mostly an edge of absorption, by 0.65 eV on average, and was usually too narrow.", "The remaining notes are on the crystal's structure and ground state.", "The gap in r²SCAN is typically 20 to 30% too narrow, by our tests."], "values": {"refractive_index_at_long_wavelengths": 1.52, "electronic_permittivity": 2.31, "refractive_index_at_589_nm": 1.53, "refractive_index_at_589_nm_by_polarisation": {"nearly perpendicular to the bc plane": 1.43, "at 24° from c": 1.58, "at 54° from b": 1.58}, "birefringence_at_long_wavelengths": 0.146, "birefringence_at_589_nm": 0.154, "abbe_number": 67, "onset_of_direct_absorption_at_1_per_μm_eV": 7.46, "onset_above_band_gap_eV": 0.82, "onset_of_direct_absorption_at_10_per_μm_eV": 8.39, "direct_absorption_at_589_nm_per_μm": 0, "efficiency_of_an_ideal_solar_cell_0.5_μm_thick_by_direct_absorption_percent": 0.0}, "measured": ["Measured on LiNaCO3 (triclinic): size of the birefringence 0.126 (single crystal, approximate)."], "structure": {"cell": {"a": 3.28, "b": 14.233, "c": 14.248, "alpha": 60.1, "beta": 87.51, "gamma": 87.7}, "sites": [["Na", "1a", 0, 0, 0], ["Na", "1a", -0.0028, 0.0246, 0.6874], ["Na", "1a", 0.0163, 0.7044, 0.3612], ["Na", "1a", 0.0515, 0.6381, 0.0662], ["Na", "1a", 0.072, 0.6745, 0.6754], ["Na", "1a", 0.0747, 0.3142, 0.7146], ["Na", "1a", 0.1143, 0.3248, 0.3518], ["Na", "1a", 0.9572, 0.9942, 0.3861], ["Na", "1a", 0.9935, 0.3556, 0.0355], ["Li", "1a", 0.473, 0.1959, 0.2411], ["Li", "1a", 0.4904, 0.9235, 0.2281], ["Li", "1a", 0.5091, 0.2238, 0.9325], ["Li", "1a", 0.5074, 0.8663, 0.9154], ["Li", "1a", 0.5328, 0.8796, 0.6308], ["Li", "1a", 0.5483, 0.549, 0.584], ["Li", "1a", 0.548, 0.5714, 0.9091], ["Li", "1a", 0.5634, 0.553, 0.2842], ["Li", "1a", 0.6031, 0.268, 0.555], ["C", "1a", 0.0331, 0.7655, 0.8228], ["C", "1a", 0.068, 0.4608, 0.4772], ["C", "1a", 0.5176, 0.7951, 0.4723], ["C", "1a", 0.5227, 0.7809, 0.1427], ["C", "1a", 0.5287, 0.1102, 0.7995], ["C", "1a", 0.5251, 0.1155, 0.4754], ["C", "1a", 0.5451, 0.4476, 0.8085], ["C", "1a", 0.5481, 0.4386, 0.1551], ["C", "1a", 0.9897, 0.1171, 0.1272], ["O", "1a", 0.0251, 0.7958, 0.8943], ["O", "1a", 0.0236, 0.8368, 0.7212], ["O", "1a", 0.0508, 0.6639, 0.8519], ["O", "1a", 0.0469, 0.5316, 0.3757], ["O", "1a", 0.0592, 0.4911, 0.5489], ["O", "1a", 0.0979, 0.3589, 0.5078], ["O", "1a", 0.4277, 0.1097, 0.392], ["O", "1a", 0.4383, 0.3474, 0.1663], ["O", "1a", 0.4728, 0.8807, 0.3792], ["O", "1a", 0.4683, 0.0174, 0.8081], ["O", "1a", 0.4773, 0.7007, 0.4833], ["O", "1a", 0.4912, 0.1218, 0.8832], ["O", "1a", 0.5123, 0.44, 0.9024], ["O", "1a", 0.5107, 0.8671, 0.0491], ["O", "1a", 0.528, 0.6869, 0.1503], ["O", "1a", 0.5291, 0.7887, 0.2289], ["O", "1a", 0.5236, 0.03, 0.5692], ["O", "1a", 0.5425, 0.3616, 0.8002], ["O", "1a", 0.58, 0.5413, 0.7227], ["O", "1a", 0.5887, 0.5213, 0.0599], ["O", "1a", 0.6042, 0.8043, 0.5547], ["O", "1a", 0.616, 0.4464, 0.2392], ["O", "1a", 0.6278, 0.1916, 0.7066], ["O", "1a", 0.6234, 0.2067, 0.465], ["O", "1a", 0.9899, 0.1479, 0.1985], ["O", "1a", 0.9859, 0.0153, 0.1578], ["O", "1a", 0.9933, 0.189, 0.0257]], "relaxed_in": "r²SCAN", "starting_structure": "a measured one from the Crystallography Open Database"}, "ground_state": {"method": "r²SCAN", "program": "dft", "energy_above_hull_meV_per_atom": 0, "magnetic_order": "none"}, "notes_on_the_results": {"notes": ["Every transition is moved up by 1.26 eV, which makes the least direct gap 6.65 eV, as in HSE06. That is also its band gap.", "The transition across r²SCAN's least direct gap, at Γ, is forbidden or nearly so: its Kane energy 2|p|²/m is under 0.01 eV. The first transition at that point whose mean Kane energy is 1 eV or more lies 1.57 eV higher.", "Direct absorption that is under 1 per μm, but can still matter in a thick piece, begins at the least direct gap of 6.65 eV.", "Some polarisation reaches 1 per μm at 7.42 eV, and at 8.13 eV all of them do, a spread of 0.70 eV. The first polarisation lies at 15° from b and the last along a, 85° apart.", "Up to 14 eV, the mean ε₂, smoothed by 0.1 eV, has peaks of 7.5 at 9.4 eV and 1.7 at 12.7 eV."]}, "run_times": {"this_property": ["HSE06 single point with band energies (54 atoms, 16 k-points, bands at 5 k-points): 60 s on 32 vCPUs (AMD EPYC).", "r²SCAN single point with independent-particle optics (54 atoms, 32 k-points, 16-point k-mesh for the optics, 289 bands, k·p interpolation between the k-points): 71 s on 16 vCPUs (AMD EPYC).", "r²SCAN single point with independent-particle optics (54 atoms, 32 k-points, 1 k-point for the optics, 90 empty bands): 46 s on 16 vCPUs (AMD EPYC).", "Together these used 63 vCPU-minutes."]}}